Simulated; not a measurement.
{"formula": "CuZrF6·4H2O", "space_group": "P2_1/c", "property": "band gap", "method": {"name": "HSE06, without phonons or spin–orbit coupling", "program": "dft", "known_error": "In our tests on nine magnetic oxides of copper, HSE06's gap was always wider than the measured one, by 1.4 eV on average."}, "notes": ["Excitations within a partly filled d shell can absorb light far below this gap.", "Coordinates of k are in the reciprocal axes of the conventional cell.", "The remaining notes are on the crystal's structure and ground state.", "r²SCAN+rVV10 can choose the wrong magnetic order, or give one to a crystal that really has none."], "caution": "The crystal's structure or ground state is in some doubt; see the notes after the results.", "values": {"band_gap_eV": 4.98, "gap_type": "direct", "valence_top_at": "zone-boundary point k = (0.5, 0, 0)", "conduction_bottom_at": "zone-boundary point k = (0.5, 0, 0)", "least_direct_gap_eV": 4.98, "sizes_of_the_largest_moments_within_atomic_spheres_μB": {"Cu": 0.81}}, "structure": {"cell": {"a": 5.457, "b": 9.867, "c": 7.473, "beta": 104.26}, "sites": [["Cu", "2a", 0, 0, 0], ["Zr", "2d", 0.5, 0, 0.5], ["O", "4e", 0.1179, 0.1596, 0.8887], ["O", "4e", 0.2491, 0.6214, 0.4302], ["H", "4e", 0.2139, 0.22, 0.9843], ["H", "4e", 0.2214, 0.1485, 0.7995], ["H", "4e", 0.2252, 0.6322, 0.2968], ["H", "4e", 0.238, 0.7125, 0.4796], ["F", "4e", 0.2574, 0.0617, 0.2704], ["F", "4e", 0.2375, 0.6245, 0.0626], ["F", "4e", 0.3825, 0.1553, 0.6363]], "relaxed_in": "r²SCAN+rVV10", "starting_structure": "a calculated one from the Materials Project"}, "ground_state": {"method": "r²SCAN+rVV10", "program": "dft", "energy_above_hull_meV_per_atom": 8, "band_gap_eV": 1.66, "magnetic_order": "ferromagnetic", "kind_of_order_is_decided_in_this_method": false}, "notes_on_the_results": {"notes": ["Both edges belong to the minority spin.", "The conduction bands are as low at the zone-boundary point k = (0.5, 0.5, −0.5), to within 0.01 eV.", "The remaining notes are on the crystal's structure and ground state.", "The magnetic order is undecided, since the lowest states are too close to rank with confidence.", "The gap depends on the order: in r²SCAN+rVV10 and on the same k-points, another state, with opposed spins and no net moment, has a gap that is 0.08 eV wider."]}, "run_times": {"this_property": ["HSE06 single point with band energies (40 atoms, 24 k-points, bands at 6 k-points, spin-polarised): 1.8 min on 16 vCPUs (AMD EPYC)."]}}